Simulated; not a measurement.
{"formula": "P2TeSe6", "space_group": "R3", "property": "band gap under pressure", "method": {"name": "r²SCAN+rVV10, from cells of slightly less and more volume with the shape and atoms relaxed, at 0 K", "program": "dft", "known_error": "In our tests of r²SCAN on nine mostly stiff crystals without moments, the gap's dE/d ln V was on average 1.0 eV from the measured one and its dE/dP 7 meV per GPa, though a soft crystal's error per GPa can be many times that."}, "notes": ["Its molecules, chains or layers are only weakly bound to one another, so the modulus, and any slope per GPa, is rough.", "The slopes leave out spin–orbit coupling, which can change them.", "The remaining notes are on the crystal's structure and ground state.", "The gap in r²SCAN+rVV10 is typically 20 to 30% too narrow, by our tests.", "With spin–orbit coupling a gap in r²SCAN+rVV10 is usually too narrow, so it needn't be nearer the real one than the gap without."], "caution": "Some of these results are doubtful; see the notes after them.", "structure": {"cell": {"a": 6.466, "c": 20.009}, "sites": [["P", "3a", 0, 0, 0], ["P", "3a", 0, 0, 0.112], ["Te", "3a", 0, 0, 0.3881], ["Se", "9b", 0.0106, 0.6709, 0.8098], ["Se", "9b", 0.0183, 0.3342, 0.6357]], "relaxed_in": "r²SCAN+rVV10", "starting_structure": "a guess, made by putting other elements into another crystal's structure, and relaxing or resizing it with learned potentials"}, "values": {"gap_slope_with_pressure_meV_per_GPa": -49.4, "gap_slope_with_log_volume_eV": 0.89, "least_direct_gap_slope_with_log_volume_eV": 1.26, "hydrostatic_bulk_modulus_GPa": 18.1}, "ground_state": {"method": "r²SCAN+rVV10", "program": "dft", "energy_above_hull_meV_per_atom": 0, "band_gap_eV": 1.52, "band_gap_with_spin_orbit_eV": 1.3, "magnetic_order": "none"}, "notes_on_the_results": {"notes": ["With 2% less and more volume (steps of 0.02 in ln V), and the shape and atoms relaxed, the pressure changes by +0.39 and −0.33 GPa, which is a bulk modulus of 18.1 GPa. Each 1% of volume changes a by 0.19% and c by 0.62%.", "The r²SCAN+rVV10 gap changes by −17 meV when squeezed and by +18 meV when stretched, so dE/d ln V is 0.89 eV and dE/dP is −49.4 meV per GPa.", "The least direct gap changes by −26 meV when squeezed and by +24 meV when stretched, so its dE/d ln V is 1.26 eV and its dE/dP is −69.6 meV per GPa.", "A slope of under 1 eV in the volume is within the method's error, so even its sign is unsure."]}, "run_times": {"this_property": ["r²SCAN+rVV10 relaxation in a fixed cell, 5 runs (9 atoms, 196 k-points): from 12 s (2 steps) to 30 s (5 steps) on 16 vCPUs (AMD EPYC), summing to 1.7 min.", "r²SCAN+rVV10 single point with band energies, 3 runs (9 atoms, 50 k-points): from 15 s (bands at 43 k-points) to 15 s (bands at 40 k-points) on 4 vCPUs (AMD EPYC), summing to 45 s.", "Together these used 31 vCPU-minutes."]}}